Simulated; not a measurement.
{"material": "amorphous Zn₆₄In₃₆ oxide", "family": "amorphous oxide semiconductors", "design": {"base": "Zn", "second": "In", "second_percent": 36, "third": null, "third_percent": 0, "fourth": null, "fourth_percent": 0}, "nominal_atomic_percent": {"In": 16.51, "O": 54.13, "Zn": 29.36}, "method": "One cell of this glass, which learned potentials quenched from the melt and DFT then relaxed. One cell's values scatter about the glass's. Springs kept the hot anions from pairing. So fast a quench leaves more disorder than a real glass has, and the composition may really crystallise or unmix. VASP then calculated the cells in r²SCAN+rVV10 at one k-point, without spin. A cell counts as relaxed if no force is over 0.15 eV/Å. A learned potential proposes how the ions follow a strain or a field, and directions in which it slides are pinned. That can leave one cell's modulus a fifth too high. The moduli are Voigt's averages, an upper bound. Neighbours are counted within 1.32 times the cation's usual distance to its three nearest anions, and their means are over the cations. The mean bond length averages each kind of bond's median. The formation energy is from the elements' crystals and molecules, whose runs had their own cutoff and k-meshes, with no correction. The electrons' responses are plain r²SCAN's. The spectrum is of independent electrons on a finer mesh, with the empty bands raised by HSE06's shift. Tauc's line is fitted where α is 30,000 to 200,000 per cm, and no gap is given where it ends well below the cells' lowest transitions. The index is at 633 nm, from ε∞ in a finite field, with that spectrum's dispersion.", "check_against_measurements": {"summary": "Against measurements on dense films and bulk glasses of oxides and oxynitrides, this method's mean error, and its root-mean-square error in a change, were: density 1% low and 5% (45 cases); Young's modulus 18% low and 21% (29 cases); index 1% high and 3% (34 cases); dielectric constant κ 3% low and 37% (76 cases); Tauc gap 13% low and 23% (31 cases, and 1 with no value). Over amorphous materials of all sorts, they were 1% high and 2% for 50 bond lengths, and 1% high and 13% for 53 coordination numbers. No formation energy or thermal conductivity was compared.", "properties": {"density": {"bar": "met", "least_change_taken_as_resolved": "12%"}, "Young's modulus": {"bar": "missed, with an error in a change of 21% (23% among films), against a bar of 11% and 64% for predicting no change", "least_change_taken_as_resolved": "26%"}, "refractive index": {"bar": "missed, with an error in a change of 4.1% among films, against a bar of 3.5% and 19% for predicting no change", "least_change_taken_as_resolved": "7%"}, "dielectric constant κ": {"bar": "missed, with an error in a change of 37% (45% among films), against a bar of 15% and 90% for predicting no change", "least_change_taken_as_resolved": "57%"}, "mean bond length": {"bar": "missed, with an error in a change of 2.7% among films, against a bar of 2% and 22% for predicting no change", "least_change_taken_as_resolved": "4%"}, "mean coordination number": {"bar": "missed, with an error in a change of 13% (15% among films), against a bar of 10% and 69% for predicting no change", "least_change_taken_as_resolved": "17%"}}}, "atoms_in_the_cell": {"In": 16, "O": 52, "Zn": 28}, "density_g_per_cm3": 6.016, "youngs_modulus_gpa": 88.556, "mean_coordination": 4.568, "mean_bond_length_angstrom": 2.057, "formation_energy_ev_per_atom": -1.623, "bulk_modulus_gpa": 99.925, "shear_modulus_gpa": 32.743, "failures": [], "structure_from_the_learned_potential": {"cubic_cell_side_angstrom": 10.778, "positions_angstrom": {"In": [[3.115, 7.506, 5.446], [0.142, 5.719, 5.827], [0.489, 7.945, 8.318], [10.071, 3.323, 3.612], [8.341, 8.327, 6.486], [1.363, 0.812, 9.141], [5.063, 2.494, 6.358], [10.724, 8.703, 4.176], [7.329, 4.866, 0.737], [8.635, 0.177, 8.234], [10.3, 6.017, 0.822], [7.866, 0.432, 4.967], [0.343, 4.014, 8.561], [3.274, 8.846, 9.602], [8.477, 6.163, 3.702], [9.643, 1.944, 0.492]], "O": [[5.5, 3.69, 10.217], [1.198, 7.553, 6.247], [1.575, 4.497, 6.794], [5.658, 0.854, 5.203], [10.116, 0.702, 9.686], [9.262, 8.881, 8.328], [9.07, 4.835, 2.193], [0.627, 1.904, 4.669], [9.199, 4.553, 5.179], [8.588, 3.721, 8.43], [1.873, 8.086, 3.633], [7.813, 2.884, 0.554], [5.333, 1.58, 2.037], [4.925, 10.26, 10.697], [1.591, 5.917, 1.097], [6.407, 3.967, 6.442], [4.653, 7.141, 10.127], [7.644, 9.488, 3.804], [0.81, 2.034, 7.556], [3.078, 3.563, 1.983], [8.75, 1.53, 6.615], [10.605, 7.893, 10.498], [9.616, 7.548, 2.465], [9.872, 10.012, 5.591], [8.432, 6.148, 10.373], [3.492, 5.88, 4.09], [8.294, 2.125, 3.812], [2.472, 9.374, 0.7], [6.575, 6.675, 4.389], [4.209, 1.684, 8.041], [6.99, 0.906, 9.26], [3.501, 2.677, 4.984], [2.276, 7.069, 8.942], [2.941, 0.28, 2.855], [4.35, 6.411, 6.883], [0.877, 4.865, 3.948], [2.573, 1.726, 10.545], [5.914, 4.814, 2.14], [7.414, 8.841, 0.51], [7.148, 6.822, 7.485], [7.212, 10.006, 6.737], [0.259, 2.296, 1.983], [2.552, 4.383, 9.369], [10.742, 10.053, 2.512], [4.839, 8.045, 2.342], [9.497, 7.25, 5.2], [4.758, 9.247, 8.064], [10.296, 5.96, 7.945], [8.328, 0.45, 1.369], [10.734, 3.849, 10.585], [1.699, 9.724, 8.482], [4.434, 8.99, 4.935]], "Zn": [[5.272, 9.969, 6.318], [6.04, 5.787, 6.043], [6.816, 0.002, 0.293], [1.844, 2.737, 5.998], [5.424, 7.368, 8.306], [2.927, 6.014, 10.497], [8.699, 8.153, 10.106], [1.864, 6.273, 2.917], [2.901, 5.548, 7.805], [1.08, 0.84, 3.022], [5.991, 8.616, 3.839], [10.586, 0.947, 6.121], [5.192, 0.226, 8.851], [8.403, 5.643, 8.438], [4.842, 3.367, 1.326], [0.619, 9.068, 0.994], [3.61, 0.534, 0.984], [5.6, 8.254, 0.604], [4.366, 1.247, 3.73], [3.846, 2.968, 9.477], [7.102, 2.873, 9.425], [8.282, 3.424, 6.483], [1.607, 3.388, 0.823], [2.786, 4.05, 3.789], [7.223, 1.885, 2.268], [8.675, 9.421, 2.116], [5.055, 6.186, 3.052], [3.193, 9.109, 2.61]]}}, "structure_relaxed_by_dft": {"cubic_cell_side_angstrom": 10.749, "positions_angstrom": {"In": [[3.101, 7.491, 5.432], [0.139, 5.714, 5.811], [0.484, 7.929, 8.298], [10.053, 3.32, 3.594], [8.307, 8.302, 6.456], [1.364, 0.803, 9.132], [5.058, 2.492, 6.333], [10.688, 8.684, 4.166], [7.3, 4.851, 0.731], [8.606, 0.17, 8.217], [10.265, 5.996, 0.796], [7.855, 0.43, 4.957], [0.3, 3.993, 8.531], [3.263, 8.808, 9.576], [8.444, 6.141, 3.681], [9.626, 1.934, 0.504]], "O": [[5.503, 3.708, 10.186], [1.188, 7.553, 6.228], [1.552, 4.482, 6.78], [5.661, 0.859, 5.181], [10.087, 0.698, 9.661], [9.235, 8.853, 8.292], [9.049, 4.815, 2.177], [0.625, 1.906, 4.66], [9.176, 4.547, 5.159], [8.612, 3.707, 8.404], [1.863, 8.071, 3.626], [7.797, 2.876, 0.549], [5.326, 1.552, 2.014], [4.907, 10.223, 10.672], [1.582, 5.91, 1.085], [6.396, 3.961, 6.456], [4.645, 7.097, 10.108], [7.632, 9.453, 3.806], [0.806, 2.021, 7.546], [3.082, 3.59, 1.963], [8.718, 1.523, 6.607], [10.57, 7.868, 10.46], [9.585, 7.524, 2.441], [9.842, 9.988, 5.581], [8.389, 6.136, 10.336], [3.473, 5.863, 4.088], [8.277, 2.134, 3.815], [2.455, 9.356, 0.684], [6.556, 6.668, 4.379], [4.196, 1.68, 8.011], [6.969, 0.904, 9.246], [3.498, 2.668, 4.969], [2.265, 7.041, 8.917], [2.937, 0.269, 2.853], [4.331, 6.392, 6.859], [0.874, 4.856, 3.933], [2.57, 1.725, 10.527], [5.929, 4.769, 2.18], [7.397, 8.824, 0.509], [7.123, 6.806, 7.458], [7.182, 9.978, 6.728], [0.282, 2.301, 1.974], [2.536, 4.354, 9.353], [10.71, 10.03, 2.511], [4.827, 8.012, 2.332], [9.466, 7.23, 5.174], [4.737, 9.214, 8.047], [10.262, 5.958, 7.923], [8.314, 0.451, 1.383], [10.689, 3.859, 10.559], [1.702, 9.699, 8.448], [4.406, 8.982, 4.918]], "Zn": [[5.245, 9.952, 6.307], [6.017, 5.77, 6.024], [6.789, 0.015, 0.314], [1.848, 2.722, 5.996], [5.413, 7.335, 8.288], [2.929, 5.983, 10.471], [8.661, 8.131, 10.06], [1.855, 6.267, 2.9], [2.89, 5.519, 7.784], [1.082, 0.836, 3.018], [5.97, 8.6, 3.832], [10.566, 0.944, 6.12], [5.177, 0.223, 8.833], [8.369, 5.631, 8.404], [4.841, 3.348, 1.322], [0.607, 9.031, 1.0], [3.601, 0.534, 0.986], [5.591, 8.234, 0.595], [4.362, 1.225, 3.72], [3.849, 2.957, 9.455], [7.106, 2.865, 9.389], [8.273, 3.415, 6.454], [1.609, 3.409, 0.802], [2.767, 4.032, 3.781], [7.207, 1.896, 2.27], [8.653, 9.386, 2.107], [5.036, 6.156, 3.045], [3.183, 9.075, 2.589]]}}, "run_times": ["melt and quench on the learned potential PET-MAD-S 1.6, 6 runs (96 to 98 atoms): 2,405 to 6,053 s each on 16 vCPUs (AMD EPYC, Intel Xeon).", "r²SCAN+rVV10 relaxation in VASP, 6 runs (96 to 98 atoms): 887 to 26,553 s each on 16 vCPUs (AMD EPYC, Intel Xeon).", "r²SCAN response to a field in VASP, 4 runs (96 to 98 atoms): 1,946 to 3,863 s each on 16 vCPUs (AMD EPYC, Intel Xeon).", "r²SCAN+rVV10 force constants in VASP, 4 runs (96 to 98 atoms): 1,268 to 2,323 s each on 16 vCPUs (AMD EPYC).", "r²SCAN+rVV10 elastic constants in VASP, 5 runs (96 to 98 atoms): 2,190 to 2,639 s each on 16 vCPUs (AMD EPYC, Intel Xeon).", "HSE06 levels in VASP, 4 runs (96 to 98 atoms): 260 to 526 s each on 16 vCPUs (AMD EPYC, Intel Xeon).", "r²SCAN optical spectrum in VASP, 4 runs (96 to 98 atoms): 1,414 to 3,112 s each on 16 vCPUs (AMD EPYC, Intel Xeon).", "r²SCAN+rVV10 elastic constants in VASP, with no result: 4,042 s on 16 vCPUs (Intel Xeon)."]}